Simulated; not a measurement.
{"formula": "LaMoO4Br", "space_group": "Pc", "property": "Bader charges", "method": {"name": "r²SCAN, with Bader's analysis of the density", "program": "our DFT code", "known_error": "In our tests on over 100 crystals, our DFT code's and VASP's mean charges of an element differed by 0.01 e in the median, and by about 0.3 e at most, in perchlorates, where our DFT code's match a calculation with all the electrons."}, "notes": ["Sites are numbered by element in the order of the structure's list, and are given only where an element's atoms differ by 0.05 e or more.", "A Bader charge is not an oxidation state: in a salt it's usually smaller, and in an alloy it also counts how the atoms share the space.", "Our own script averages the atoms' charges, and gives any maximum of the density on a bond between two like atoms of a non-metal or metalloid to those atoms.", "The remaining notes are on the crystal's structure and ground state.", "The gap in r²SCAN is typically 20 to 30% too narrow, by our tests."], "values": {"mean_charges_e": {"La": 2.23, "Mo": 2.78, "O": -1.08, "Br": -0.71}, "charges_of_unlike_sites_e": {"O1": -1.12, "O2": -1.11, "O3": -1.06, "O4": -1.01, "O5": -1.01, "O6": -1.06, "O7": -1.12, "O8": -1.11}, "mean_basin_volumes_Å3": {"La": 18.7, "Mo": 10.0, "O": 14.3, "Br": 31.4}}, "structure": {"cell": {"a": 9.854, "b": 5.863, "c": 8.11, "beta": 90.06}, "sites": [["La", "2a", 0, 0.0457, 0], ["La", "2a", 0.4366, 0.4533, 0.2489], ["Mo", "2a", 0.5788, 0.0029, 0.0353], ["Mo", "2a", 0.8578, 0.4933, 0.7851], ["O", "2a", 0.4915, 0.2673, 0.52], ["O", "2a", 0.4952, 0.261, 0.9701], ["O", "2a", 0.5677, 0.0612, 0.2484], ["O", "2a", 0.6839, 0.491, 0.7425], ["O", "2a", 0.7527, 0.0147, 0.4951], ["O", "2a", 0.8683, 0.4372, 0.9985], ["O", "2a", 0.9411, 0.2327, 0.2703], ["O", "2a", 0.9456, 0.239, 0.7211], ["Br", "2a", 0.1903, 0.4985, 0.9974], ["Br", "2a", 0.2462, 0.0009, 0.2475]], "relaxed_in": "r²SCAN", "starting_structure": "a calculated one from the Materials Project"}, "ground_state": {"method": "r²SCAN", "program": "our DFT code", "energy_above_hull_meV_per_atom": 0, "magnetic_order": "none"}, "run_times": {"this_property": ["Our DFT code, r²SCAN single point with Bader charges (28 atoms, 90 k-points): 27 s on 16 vCPUs (AMD EPYC)."]}}